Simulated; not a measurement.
{"title": "Diffusion of Mg through ZrB₂, by Zr vacancies", "series": ["Guests in ZrB₂, on the Zr site", "Mg in conducting borides, oxides and phosphides, on a metal's site"], "method": "Plane-wave PAW DFT in our DFT code, in a neutral periodic cell of the ideal crystal, of fixed size, at 0 K, with no zero-point energy or spin–orbit coupling. The learned potential PET-OMat-S 1.0 proposed starting structures, and gives none of the values. r²SCAN relaxed them with quicker settings: a 2×2×2 k-mesh, a smearing of 0.2 eV, coarser grids, larger cores for a host's late metals, and plane waves that fade out around 390 eV. r²SCAN's energies are single points at those structures, on a 5×5×5 mesh (interpolated from a coarser one) with that cutoff at 390 eV and a search for lower electronic and magnetic states, and are extrapolated from a smearing of 0.1 eV to none. PBEsol, RPBE and optB86b-vdW gave single points on the coarse mesh, with spin only where r²SCAN has moments and with those structures stretched to each one's own lattice, and take r²SCAN's correction for the mesh.", "search": "The potential found 15 forms and tried 64 paths between them. r²SCAN then made 21 relaxations, screened the saddles that could matter by single points, and made 10 climbing-image elastic bands, from bent starts. No saddle's vibrations were calculated. The search allows one vacancy, within 5.8 Å of the guest, and at most one host atom on a wrong site, so it leaves out clusters of vacancies. This is diffusion through the perfect lattice, while in a real film grain boundaries are often much faster.", "definitions": "The migration barrier is the highest saddle of the lowest path found on which the guest can travel without end, over the defect's lowest form. The pair has to travel as a whole, so the vacancy must also get round the guest, or leave it and come back. A binding energy is positive where the two attract. The activation energies are the highest saddle over the lone guest on its site, with and without the cost of making the vacancy, and hold at low temperature while few guests are paired. But where a vacancy costs less than the binding energy, most guests on these sites are paired in equilibrium, so the one with equilibrium vacancies counts from the pair, and equals the migration barrier. Clusters aren't allowed for. A guest that prefers another sort of site has to pay that difference too. A removed host atom goes to a reservoir at either of two limits. Each is where the host meets that pure element (hexagonal close-packed Zr; α-rhombohedral B) or, if that comes first, where the other element's vacancies cost nothing. Each method has its own limits, which are named as in r²SCAN. These are outer bounds, which ignore antisites, the host's other compounds and any that the guest would form. A relaxation volume is by how much the defect would swell the crystal at a fixed shape (which the bulk modulus also assumes), and directions are on the conventional cell's three axes.", "known_errors": "Against measurements, the main method's activation energies with equilibrium vacancies, taken at a pure element's chemical potential or midway between the two and not at these records' narrower limits, were 51% off on average (2.25 eV, and at worst 101% too high, for Mo in MoSi₂) for 10 cases in TiC, ZrC, NbC, NiAl, MoSi₂, TiSi₂, CoSi₂ and TiN, and 9 were too high. That misses our mark for the values. The other functionals erred alike. The cell's size and the search's limits explain a part. The rest, which wasn't tested, is probably that real samples are off stoichiometry, and diffuse by clusters of defects or along boundaries. So diffusion in a real film may be many decades faster. The barrier wasn't checked apart from the other terms. In tests, a final mesh 1.6 times as dense moved 9 barriers by 0.01 eV on average (0.4% of their size, and 0.03 eV at most), and 21 vacancies' formation energies by 0.03 eV on average (1.4% of their size, and 0.13 eV at most). Cells of twice the size moved 14 barriers by 0.09 eV on average (3.0% of their size, and 0.39 eV at most), and 12 vacancies' formation energies by 0.07 eV on average (2.3% of their size, and 0.29 eV at most). VASP in our DFT code's place moved 7 barriers by 0.01 eV on average (0.3% of their size, and 0.02 eV at most), and 4 vacancies' formation energies by 0.01 eV on average (0.3% of their size, and 0.02 eV at most). The search can miss a lower path or form. Of 53 routes that a test searched again, twice as hard and with other potentials, 4 ended with a saddle or a resting form over 0.1 eV lower, and 2 with one that much higher, by up to 23% of the barrier. Binding energies are less sure in proportion. The denser mesh moved 7 of them by 0.03 eV on average (9% of their size, and 0.06 eV at most), and the larger cells moved 10 by 0.04 eV (10%, and 0.14 eV at most).", "doubts": ["Some of these results are doubtful; see the notes after them."], "host": {"name": "ZrB₂", "structure": "AlB₂ type", "space_group": "P6/mmm (191)", "r²SCAN lattice constants, Å": [3.168, 3.168, 3.551], "r²SCAN bulk modulus, GPa": 243, "supercell": "192 sites, at least 12.67 Å from their images", "formation energy, eV per atom": {"r²SCAN": -1.07, "PBEsol": -1.08, "RPBE": -1.0, "optB86b-vdW": -1.05}, "r²SCAN mean Bader charges, e": {"Zr": 1.65, "B": -0.83}, "r²SCAN chemical potentials, in eV from the pure elements'": {"Zr-rich": {"Zr": 0.0, "B": -1.6}, "B-rich": {"Zr": -3.2, "B": 0.0}}}, "values": {"migration barrier, eV": {"r²SCAN": 5.23, "PBEsol": 5.37, "RPBE": 5.1, "optB86b-vdW": 5.22}, "vacancy's formation energy, eV": {"against pure Zr": {"r²SCAN": 5.22, "PBEsol": 5.71, "RPBE": 5.01, "optB86b-vdW": 5.39}, "Zr-rich": {"r²SCAN": 5.22, "PBEsol": 5.71, "RPBE": 5.01, "optB86b-vdW": 5.39}, "B-rich": {"r²SCAN": 2.02, "PBEsol": 2.47, "RPBE": 2.02, "optB86b-vdW": 2.24}}, "activation energy with equilibrium vacancies, eV": {"Zr-rich": {"r²SCAN": 10.78, "PBEsol": 11.38, "RPBE": 10.38, "optB86b-vdW": 10.89}, "B-rich": {"r²SCAN": 7.58, "PBEsol": 8.14, "RPBE": 7.39, "optB86b-vdW": 7.73}}, "binding energy of the lowest pair, eV": {"r²SCAN": -0.33, "PBEsol": -0.3, "RPBE": -0.28, "optB86b-vdW": -0.28}, "activation energy at a fixed concentration of vacancies, eV": {"r²SCAN": 5.55, "PBEsol": 5.67, "RPBE": 5.37, "optB86b-vdW": 5.5}, "r²SCAN binding energy of a pair 5.49 Å apart, eV": -0.35, "the path's highest hop that moves the guest": {"in which": "the guest moves 3.0 Å", "its top over the lowest pair, eV": {"r²SCAN": 2.21, "PBEsol": 2.25, "RPBE": 2.13, "optB86b-vdW": 2.18}}, "directions": "That barrier is for travel within the (0 0 1) plane or any equivalent. A vacancy that goes further than 5.8 Å from the guest wasn't tried, and might open more directions at that barrier.", "migration barrier in all three dimensions (an upper bound), eV": {"r²SCAN": 8.31, "PBEsol": 8.49, "RPBE": 7.94, "optB86b-vdW": 8.29}, "agreement": "r²SCAN, PBEsol, RPBE and optB86b-vdW put the migration barrier from 5.10 to 5.37 eV, a spread of 5% of r²SCAN's value."}, "rates": {"about": "Each is log₁₀ of a rate in s⁻¹, as ν exp(−E/kT) with that functional's energy. ν is 5.3 THz, the frequency in a sine-shaped well of the limiting hop's r²SCAN height, length and mass. That leaves out the entropy and the number of equivalent hops, which can add two or more decades, and an error of 0.1 eV is 0.75 decades at 400 °C.", "one pair's passages over the highest saddle": {"100 °C": {"r²SCAN": -57.9, "PBEsol": -59.8, "RPBE": -56.1, "optB86b-vdW": -57.8}, "400 °C": {"r²SCAN": -26.4, "PBEsol": -27.5, "RPBE": -25.4, "optB86b-vdW": -26.4}, "800 °C": {"r²SCAN": -11.8, "PBEsol": -12.5, "RPBE": -11.2, "optB86b-vdW": -11.8}}}, "the lowest form, in r²SCAN": {"form": "The guest is on a site of Zr, 0.04 Å from its centre. Empty site: Zr (3.5 Å from the guest).", "guest's nearest atoms' distances, Å": {"B": [2.5, 2.5, 2.5, 2.5, 2.5, 2.5, 2.56, 2.56, 2.56, 2.56, 2.56, 2.56], "Zr": [3.15, 3.15, 3.15, 3.15, 3.15, 3.15]}, "guest's Bader charge, e": 1.68, "guest's Bader volume, Å³": 4.9, "guest's moment, μB": 0.0, "relaxation volume, Å³": -5.3, "atoms around the guest (x y z from it, Å)": "B 1.56 -0.90 -1.74; B -1.56 0.90 -1.74; B 0.00 -1.80 -1.74; B 0.00 1.80 -1.74; B -1.56 -0.90 -1.74; B 1.56 0.90 -1.74; B 0.00 1.81 1.80; B 1.57 0.91 1.80; B 0.00 -1.81 1.80; B -1.57 -0.91 1.80; B 1.57 -0.91 1.80; B -1.57 0.91 1.80; Zr -3.15 0.00 0.04; Zr 1.57 -2.73 0.04; Zr -1.57 2.73 0.04; Zr 3.15 0.00 0.04; Zr 1.57 2.73 0.04; Zr -1.57 -2.73 0.04"}, "the highest saddle, in r²SCAN": {"on a hop in which": "an atom of Zr moves 3.08 Å", "that atom's nearest atoms' distances, Å": {"B": [2.19, 2.2, 2.35, 2.35, 2.74, 2.75, 2.75, 2.75], "Mg": [2.68]}, "guest's nearest atoms' distances, Å": {"B": [2.38, 2.38, 2.45, 2.45, 2.45, 2.45, 2.64, 2.64, 2.65, 2.65, 2.98, 2.98], "Zr": [2.68, 2.93, 2.93]}, "guest's Bader charge, e": 1.64, "guest's Bader volume, Å³": 4.8, "guest's moment, μB": 0.0, "relaxation volume, Å³": 0.2, "atoms around the guest (x y z from it, Å)": "B 0.00 1.55 1.80; B 0.00 1.55 -1.80; B 1.56 0.62 1.79; B 1.56 0.62 -1.79; B -1.56 0.62 1.79; B -1.56 0.62 -1.79; B 1.52 -1.24 1.77; B 1.52 -1.24 -1.77; B -1.53 -1.24 1.77; B -1.53 -1.24 -1.77; Zr 0.00 -2.68 0.00; Zr 1.59 2.46 0.00; Zr -1.59 2.46 0.00; B 0.00 -2.10 2.12; B 0.00 -2.10 -2.12; Zr 3.08 -0.34 0.00; Zr -3.08 -0.34 0.00"}, "path": {"about": "Energies here are r²SCAN's with the quicker settings, over form A, which is the lowest with the final ones. These hops can be repeated without end, and each round advances the guest by 1.58 Å along [1 0 0] on average.", "forms": {"A": {"energy, eV": 0.0, "form": "The guest is on a site of Zr, 0.04 Å from its centre. Empty site: Zr (3.5 Å from the guest)."}, "B": {"energy, eV": 0.09, "form": "The guest is on a site of Zr, 0.08 Å from its centre. Empty site: Zr (3.1 Å from the guest)."}}, "hops": [{"from": "B", "to": "B", "in which": "an atom of Zr moves 3.08 Å", "top, eV": 5.22}, {"from": "B", "to": "B", "in which": "the guest moves 3.0 Å", "top, eV": 2.18}]}, "notes_on_the_results": {"doubts": ["In r²SCAN the guest and a vacancy on the Zr sites still repel by 0.35 eV when 5.49 Å apart. If that comes from the cell's size, that site's solution, binding and activation energies are off by up to as much."]}, "run_times": ["r²SCAN relaxation of the perfect supercell, in our DFT code (192 atoms): 78 s on 16 vCPUs (AMD EPYC).", "r²SCAN single points at the full cutoff, on the fine mesh with a search for lower electronic states, and on the coarse mesh, in our DFT code, 2 runs (191 to 192 atoms): 706 to 953 s each on 16 vCPUs (AMD EPYC, Intel Xeon).", "single points in PBEsol, RPBE, optB86b-vdW, in our DFT code, 2 runs (191 to 192 atoms): 275 to 293 s each on 8 vCPUs (AMD EPYC, Intel Xeon).", "relaxations of a reference crystal or molecule in each functional, in our DFT code, 8 runs (2 to 36 atoms): 6 to 49 s each on 8 vCPUs (AMD EPYC).", "a search for forms and paths with the learned potential PET-OMat-S 1.0, which only proposes structures (191 atoms): 2,445 s on 8 vCPUs (AMD EPYC).", "a stretch of the search for the lowest path, which is many r²SCAN relaxations and elastic bands, in our DFT code (191 atoms): 323 s on one H100.", "r²SCAN single points at the full cutoff, on the fine mesh with a search for lower electronic states, and on the coarse mesh, in our DFT code, 6 runs (191 to 192 atoms): 29 to 40 s each on one H100.", "single points in PBEsol, RPBE, optB86b-vdW, in our DFT code, 2 runs (191 to 192 atoms): 10 to 41 s each on one H100.", "a search for single sites' forms with the learned potential PET-OMat-S 1.0, which only proposes structures, 2 runs (191 to 192 atoms): 166 to 496 s each on 4 vCPUs (AMD EPYC, Intel Xeon).", "r²SCAN relaxations of one site, in our DFT code, 2 runs (191 to 192 atoms): 77 to 144 s each on 8 vCPUs (AMD EPYC, AMD EPYC 9755)."]}